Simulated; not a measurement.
{"formula": "ErVO3", "space_group": "Pnma", "property": "Bader charges", "method": {"name": "r²SCAN+U (U = 1 eV on V), with Bader's analysis of the density", "program": "our DFT code", "known_error": "In our tests on ten compounds of lanthanides with 4f in the core, our DFT code's charge on the lanthanide was 0.03 to 0.08 e higher than VASP's, and no other element's differed by more."}, "notes": ["A Bader charge is not an oxidation state: in a salt it's usually smaller, and in an alloy it also counts how the atoms share the space.", "Our own script averages the atoms' charges, and gives any maximum of the density on a bond between two like atoms of a non-metal or metalloid to those atoms.", "The remaining notes are on the crystal's structure and ground state.", "Er is calculated as trivalent, with its 4f electrons held in the core, so their moment and levels are left out. Its PAW file is pslibrary's, regenerated with an added f projector that was set by agreement with VASP.", "In our tests on oxides, the gap in r²SCAN with a U missed measured ones by 0.5 eV on average, and was about as often too wide as too narrow.", "r²SCAN+U can choose the wrong magnetic order, or give one to a crystal that really has none."], "structure": {"cell": {"a": 5.583, "b": 7.504, "c": 5.245}, "sites": [["Er", "4c", 0.0734, 0.25, 0.4752], ["V", "4a", 0, 0, 0], ["O", "4c", 0.4578, 0.25, 0.6205], ["O", "8d", 0.2, 0.5607, 0.6835]], "relaxed_in": "r²SCAN+U (U = 1 eV on V)", "starting_structure": "a calculated one from the Materials Project"}, "values": {"mean_charges_e": {"Er": 2.19, "V": 1.93, "O": -1.37}, "mean_basin_volumes_Å3": {"Er": 12.2, "V": 7.6, "O": 11.7}}, "ground_state": {"method": "r²SCAN+U", "program": "our DFT code", "energy_above_hull_meV_per_atom": 0, "magnetic_order_without_4f_moments": "antiferromagnetic"}, "run_times": {"this_property": ["Our DFT code, r²SCAN+U single point with Bader charges (20 atoms, 200 k-points, spin-polarised): 40 s on 16 vCPUs (AMD EPYC)."]}}